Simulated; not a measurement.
{"formula": "Sc6AuAl3", "space_group": "P2_1/m", "property": "relaxed structure and formation energy", "method": {"name": "r²SCAN", "program": "dft", "known_error": "On alloys and other crystals with few anions or none in our tests, it missed measured formation enthalpies by 0.05 eV per atom and volumes by 1.5% on average. Its competing phases and elements may have used any of our builds. Put on one zero, their energies agreed within 0.13 meV per atom in nine of ten, but about one magnetic run in fifty ended in another state."}, "notes": ["The values with spin–orbit coupling rest on a further run, with no atom moved and the spins started along c. All the others leave it out.", "The hull is built from a list of measured and predicted phases of these elements, in the same method. Most of those were relaxed by a learned potential and then loosely by DFT, which in a few left the potential's cell as it was.", "In our tests the cohesive energies of 22 transition metals missed by 0.4 eV per atom on average, and a compound carries its elements' errors in proportion.", "The states at the Fermi level are averaged over about 0.1 eV.", "A label such as Sc1 counts that element's sites, in the structure's order.", "The formation energy is relative to hcp Sc (ferromagnetic in r²SCAN, unlike the real metal; the moments lower that metal by about 40 meV per Sc atom), fcc Au and fcc Al.", "Our list of phases has no other structure of this formula, so none was compared."], "caution": "Some of these results are doubtful; see the notes after them.", "structure": {"cell": {"a": 8.33, "b": 4.831, "c": 10.767, "beta": 108.36}, "sites": [["Sc", "2e", 0.0352, 0.25, 0.4184], ["Sc", "2e", 0.2673, 0.25, 0.002], ["Sc", "2e", 0.3565, 0.25, 0.3264], ["Sc", "2e", 0.3954, 0.25, 0.6149], ["Sc", "2e", 0.6605, 0.25, 0.1993], ["Sc", "2e", 0.843, 0.25, 0.842], ["Au", "2e", 0.5328, 0.25, 0.8735], ["Al", "2e", 0.1116, 0.25, 0.7173], ["Al", "2e", 0.7321, 0.25, 0.5365], ["Al", "2e", 0.9737, 0.25, 0.1294]], "relaxed_in": "r²SCAN", "before_relaxation": {"source": "a calculated one from the Alexandria database", "space_group": "P2_1/m", "cell": {"a": 8.388, "b": 4.839, "c": 10.738, "beta": 109.06}, "sites": [["Sc", "2e", 0.0388, 0.25, 0.4199], ["Sc", "2e", 0.2547, 0.25, 0.0025], ["Sc", "2e", 0.3562, 0.25, 0.3307], ["Sc", "2e", 0.3995, 0.25, 0.6224], ["Sc", "2e", 0.6611, 0.25, 0.2004], ["Sc", "2e", 0.8405, 0.25, 0.8368], ["Au", "2e", 0.5384, 0.25, 0.8897], ["Al", "2e", 0.1098, 0.25, 0.716], ["Al", "2e", 0.7294, 0.25, 0.5312], ["Al", "2e", 0.9739, 0.25, 0.1299]]}}, "values": {"formation_energy_eV_per_atom": -0.458, "energy_above_hull_meV_per_atom": 61, "cohesive_energy_eV_per_atom": 4.29, "band_gap_eV": 0.0, "states_at_fermi_level_per_eV_per_atom": 0.65, "unenhanced_sommerfeld_coefficient_mJ_per_K2_per_mol_of_atoms": 1.54, "density_g_per_cm3": 4.42, "volume_Å3_per_atom": 20.56, "magnetic_order": "ferromagnetic", "kind_of_order_is_decided_in_this_method": false, "net_moment_μB_per_formula_unit": 1.07, "formation_energy_with_spin_orbit_eV_per_atom": -0.467, "band_gap_with_spin_orbit_eV": 0.0, "states_at_fermi_level_with_spin_orbit_per_eV_per_atom": 0.67, "dimensions_of_bonding": 3, "is_polar": false, "nearest_neighbours_Å": {"Sc–Au": 2.66, "Sc–Al": 2.82, "Sc–Sc": 3.02}, "neighbours": {"Sc1": "7 Al at 2.89 to 3.16 Å and 5 Sc at 3.08 to 3.27 Å [anticuboctahedron]", "Sc2": "4 Al (1 at 2.93, 1 at 3.16 and 2 at 3.17 Å), 3 Au (1 at 2.95 and 2 at 3.00 Å) and 7 Sc at 3.24 to 3.42 Å", "Sc3": "8 Sc at 3.02 to 3.34 Å, 4 Al (2 at 3.04 and 2 at 3.23 Å) and 2 Au at 3.55 Å", "Sc4": "1 Au at 2.66 Å, 4 Al (1 at 2.91, 2 at 2.92 and 1 at 3.17 Å) and 6 Sc at 3.02 to 3.26 Å", "Sc5": "3 Au (2 at 2.87 and 1 at 3.33 Å), 4 Al (1 at 2.93, 2 at 3.03 and 1 at 3.49 Å) and 7 Sc at 3.24 to 3.42 Å", "Sc6": "1 Au at 2.71 Å, 5 Al at 2.82 to 3.12 Å and 5 Sc (2 at 3.16, 2 at 3.24 and 1 at 3.41 Å)", "Au": "10 Sc at 2.66 to 3.55 Å and 1 Al at 3.38 Å", "Al1": "8 Sc at 2.89 to 3.08 Å, 3 Al (2 at 3.13 and 1 at 3.15 Å) and 1 Au at 3.38 Å [distorted anticuboctahedron]", "Al2": "11 Sc at 2.92 to 3.49 Å and 1 Al at 3.15 Å [anticuboctahedron]", "Al3": "9 Sc at 2.82 to 3.23 Å and 2 Al at 3.13 Å"}, "shortest_distances_of_other_pairs_Å": {"Au–Au": 3.81}, "lowest_mixture_of_other_formulas": [{"formula": "ScAl", "space_group": "Pbam", "share_of_atoms": 0.4, "formation_energy_eV_per_atom": -0.479, "structure_is_from": "OQMD"}, {"formula": "Sc2Al", "space_group": "P6_3/mmc", "share_of_atoms": 0.3, "formation_energy_eV_per_atom": -0.376, "structure_is_from": "the Materials Project"}, {"formula": "Sc2Au", "space_group": "Pnma", "share_of_atoms": 0.3, "formation_energy_eV_per_atom": -0.715, "structure_is_from": "the Materials Project"}], "energy_above_that_mixture_meV_per_atom": 61}, "notes_on_the_results": {"notes": ["DFT reaches this structure both by itself and after a learned potential has taken the relaxation's first steps. No distortion of lower symmetry was looked for, except any that an order of spins or orbitals brings, so the crystal may be unstable against one.", "The magnetic order is undecided, since the lowest states are too close to rank with confidence. DFT often gives a metal weak moments that the real one lacks, so this one's may not be real."]}, "run_times": {"relaxation_and_ground_state": ["The learned potential PET-MAD, first guess at the structure, which DFT may not use (20 atoms): 19 s on 4 vCPUs (AMD EPYC).", "r²SCAN single point, 2 runs (20 atoms, 24 k-points, spin-polarised): 24 to 25 s each on 4 vCPUs (AMD EPYC).", "r²SCAN single point, 15 runs: from 15 s (20 atoms, 90 k-points, light settings) to 2.6 min (40 atoms, 48 k-points, spin-polarised, light settings) on 16 vCPUs, summing to 18 min.", "r²SCAN relaxation, 2 runs (20 atoms, spin-polarised): 47 s (36 k-points, 5 steps) and 3.0 min (96 k-points, 10 steps) on 16 vCPUs (Intel Xeon).", "r²SCAN single point with band energies (20 atoms, 200 k-points, bands at 180 k-points, spin-polarised): 1.8 min on 16 vCPUs (Intel Xeon).", "r²SCAN single point with density of states (20 atoms, 50 k-points, 400-point k-mesh for the density of states, spin-polarised): 71 s on 16 vCPUs (Intel Xeon).", "r²SCAN+SOC single point with density of states (20 atoms, 50 k-points, 400-point k-mesh for the density of states): 4.0 min on 16 vCPUs (Intel Xeon).", "Together these used 7.8 vCPU-hours."]}}